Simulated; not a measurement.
{"formula": "CaWO4", "space_group": "I4_1/a", "property": "point defect", "of": {"defect": "La on Ca's site"}, "method": {"name": "r²SCAN supercell at one k-point, searched from several starting structures in PBEsol, relaxed in VASP, given its energies by single points in our DFT code, corrected for its size, and set against HSE06's band edges", "program": "VASP 6.6.1 for the supercells' structures, with our DFT code for their energies, our DFT code for the band edges and the permittivity, and pydefect 0.10.1 for the correction", "known_error": "Twenty donors' levels were 0.15 eV from measured ones on average, but the seven deeper than 0.1 eV were 0.4 off and the worst 1.4; formation energies were 0.5 eV off for Schottky and Frenkel pairs, nearly all in halides, and a like calculation of neutral oxygen vacancies was 0.8 eV off. All those tests but the oxygen vacancies' had VASP's energies for the supercells, and not our DFT code's. The cells weren't relaxed again in our DFT code, which would usually change the energies only slightly. A capture's relaxation and emission peak are more sensitive to that."}, "notes": ["Charges from +1 to −1 were calculated, in a supercell of 60 atoms whose images lie 10.0 Å apart. There, at one mean-value k-point, away from Γ, VASP relaxed nine defect structures with PBEsol, and then, with r²SCAN, the best at each charge that the defect held. A relaxation stops, often at its first step in the second functional, once it is predicted to gain under 4 meV more in the first or 8 meV in the second, and that gain is counted. One that runs out of steps may have up to 50 meV left. The size correction (after Kumagai and Oba) uses a static permittivity of 9.3 to 10.9 by axis.", "Only the nearest neighbours are listed, so longer bonds may be left out. In such a compound of W, HSE06's gap may be too wide as well as too narrow, and the levels' depths err with it. The edges' error also passes into the formation energies of charged states, and of those with a shallow or localised carrier.", "The remaining notes are on the crystal's structure and ground state.", "In a wide-gap oxide of Ti, V, Nb, Ta, Mo or W, the gap in r²SCAN is typically 0 to 15% below the measured edge of absorption, by our tests."], "caution": "Some of these results are doubtful; see the notes after them.", "values": {"host_band_gap_eV": 5.69, "stable_charges": [1, 0], "further_charges_may_be_stable": true, "transition_levels": [{"charges": "+1/0", "above_valence_band_eV": 4.5, "below_conduction_band_eV": 1.19, "kind": "electron localised at the defect"}], "formation_energy_with_fermi_level_at_valence_band_top_eV": {"+1": -3.83, "0": 0.67}, "formation_energy_with_fermi_level_in_mid_gap_eV": -0.99, "growth_for_these_energies": {"favours_the_defect": "most", "chemical_potentials_from_elements_at_0_K_eV": {"La": -4.78, "Ca": -3.98}, "in_equilibrium_with": ["elemental W", "solid La₂W₂O₉ from the Materials Project", "solid La₂WO₆ from the Materials Project"]}, "unpaired_electrons": {"+1": 0, "0": 1}, "capture_of_a_carrier": {"charge_before": 0, "captures": "hole", "zero_phonon_line_eV": 4.5, "relaxation_energy_eV": 0.98, "mean_phonon_energy_meV": 85, "huang_rhys_factor": 11.5, "classical_barrier_to_nonradiative_capture_eV": 3.16, "emission_peak_if_radiative_eV": 3.52, "emission_width_at_300_K_eV": 0.71}}, "structure": {"origin_choice": 2, "cell": {"a": 5.243, "c": 11.342}, "sites": [["Ca", "4a", 0, 0.25, 0.125], ["W", "4b", 0, 0.25, 0.625], ["O", "16f", 0.1533, 0.0086, 0.711]], "relaxed_in": "r²SCAN", "starting_structure": "a measured one from the Crystallography Open Database"}, "ground_state": {"method": "r²SCAN", "program": "our DFT code", "energy_above_hull_meV_per_atom": 0, "magnetic_order": "none"}, "notes_on_the_results": {"notes": ["Aligned by the mean electrostatic potential, HSE06's valence-band top lies 0.70 eV below r²SCAN's, and its conduction-band bottom 0.45 eV above r²SCAN's, whose gap is 4.53 eV with the supercell's settings. These values leave out spin–orbit coupling, which narrows the ground state's gap by 0.04 eV. Unless it is said below, a deep level stays put while those edges move, so its depth changes by that edge's shift.", "The formation energies and levels are from single points in our DFT code with r²SCAN, at the same k-point, on the structures that VASP relaxed: the perfect cell's and the defect's at charges of +1, 0 and −1, and also as the trapped electron distorts it. The elements' energies are our DFT code's too, as the chemical potentials are. The structures, the spins, the orbitals that decide which states count and the relaxation that follows a capture are VASP's. So are r²SCAN's own gap and band edges above, and the energy by which the perfect crystal traps a carrier, which therefore compares only roughly with the energies here.", "At the level (+1/0) the electron is localised on a single W (one with 5 O neighbours). Its energy is taken from the orbital that it fills, in the distorted cell with that orbital empty, since r²SCAN would spread it out, and moves with the conduction-band bottom from r²SCAN to HSE06. It isn't known whether the defect can turn negative, since no starting structure put a second electron into the first one's distortion.", "At a charge of +1, it has 8 O at 2.47 Å, where Ca had 8 O at 2.44 to 2.47 Å. At a charge of 0 the defect has the localised electron. 70% of its orbital is on one W, with 7% on one O nearby. The W's 5 bonds to O, of 1.79 to 2.85 Å, lengthen by between 0.00 and 0.07 Å.", "At a charge of 0 the defect can capture a hole from the valence-band top, which frees 4.50 eV. The atoms then move, by 1.8 amu^½ Å in mass-weighted distance, and give 0.98 eV to phonons, so the emission peaks at 3.52 eV. Of that relaxation, 0.32 eV is the correction for the cell's size, mostly for the ions' polarisation beyond it. The motion and its forces are only those within the cell. By the forces that set off that motion, the phonons' mean energy is 85 meV, and so the Huang–Rhys factor is 11. That makes the band 0.68 eV wide at half its height in the cold, and 0.71 eV at 300 K. The two states' parabolas cross 3.2 eV up, which is the classical barrier to capture without light. Any error in HSE06's gap passes into these energies. Stiff modes rule the phonons' mean energy, so the Huang–Rhys factor is a lower bound. The hole is taken from its band's edge, though by this method it first traps itself in this crystal, by 0.45 eV, which would lower the zero-phonon line by as much. In our tests in GaN, this method's emission peaks were 0.15 to 0.9 eV too low.", "Where La has a partly filled d or f shell, its levels are less sure, since r²SCAN misplaces such a shell. At a charge of −1 the extra electrons spread widely from each of the search's usual starting structures that settled in PBEsol, whose conduction band lies too low. So four distorted starting structures were relaxed again at a k-point where that band lies 0.13 eV higher. None gave a settled structure with those electrons localised in the gap. A DX centre isn't ruled out.", "By this method an electron also traps itself in the perfect crystal, by 0.82 eV, so no more than the rest of its depth binds it to the defect.", "O₂ is taken as no richer than at 1000 K and 1 bar, and all else is at 0 K. With the Fermi level less than 3.83 eV above the valence-band top its energy is below zero, so it would form until it had pushed the Fermi level back.", "The remaining notes are on the crystal's structure and ground state.", "An estimate puts this formula's other structure higher. It rests on a stored DFT result in our DFT code's r²SCAN+rVV10, shifted by a fit to the scale of our DFT code's r²SCAN. Only the shift depends on a structure that a learned potential relaxed."]}, "run_times": {"this_property": ["Our DFT code, r²SCAN single point, 6 runs: from 6 s (12 atoms, 75 k-points) to 43 s (60 atoms, 1 k-point, spin-polarised) on 4 vCPUs, summing to 1.9 min.", "Our DFT code, HSE06 single point with band energies (12 atoms, 32 k-points, bands at 1 k-point): 16 s on 16 vCPUs (AMD EPYC).", "Our DFT code, r²SCAN single point with band energies, 2 runs (12 atoms, 128 k-points): 8 s (bands at 15 k-points) and 9 s (bands at 4 k-points) on 4 vCPUs.", "Our DFT code, r²SCAN DFPT Γ-point phonons, permittivity and Born charges with their ground state (12 atoms, 75 k-points, further k-points of its own for the field's response): 15 s on 16 vCPUs (AMD EPYC).", "pydefect, finite-size charge corrections, 15 runs: 2 s each on 4 vCPUs, summing to 30 s.", "Its runs, timed or not, include those on the perfect crystal, and any on an element, but not those behind its hull of competing phases."]}}